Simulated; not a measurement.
{"formula": "InGaS3", "space_group": "P6_1", "property": "electric field gradients and quadrupole couplings", "method": {"name": "r²SCAN", "program": "dft", "known_error": "In our tests on 74 crystals, 83 quadrupole couplings of various elements lay typically 10% from the measured ones, and within 25% four times in five, though small ones can be far off."}, "notes": ["The gradients are for atoms at rest. Vzz is the tensor's principal value of largest size. A coupling is the size of eQVzz/h, for the isotope's tabulated quadrupole moment Q (Stone, IAEA, INDC(NDS)-0833, 2021). A site's number counts its element's sites in the structure's order.", "Spin–orbit coupling is left out, which can move the gradients at and beside In. In our tests it moved some heavy elements' by next to nothing, and Bi's in Bi₂Se₃ by over half.", "The remaining notes are on the crystal's structure and ground state.", "The gap in r²SCAN is typically 20 to 30% too narrow, by our tests."], "caution": "Some of these results are doubtful; see the notes after them.", "values": {"sites": {"In": {"Vzz_1e21_V_per_m2": -4.26, "asymmetry": 0.56, "isotope": "115In", "quadrupole_coupling_size_MHz": 79.5, "highest_NQR_line_MHz": 12.9}, "Ga": {"Vzz_1e21_V_per_m2": -3.0, "asymmetry": 0.79, "Vzz_axis": "at 33° to its shortest bond (to S)", "isotope": "69Ga", "quadrupole_coupling_size_MHz": 12.4, "highest_NQR_line_MHz": 6.82}, "S1": {"Vzz_1e21_V_per_m2": -7.97, "asymmetry": 0.23, "isotope": "33S", "quadrupole_coupling_size_MHz": 13.4, "highest_NQR_line_MHz": 6.75}, "S2": {"Vzz_1e21_V_per_m2": -8.68, "asymmetry": 0.53, "isotope": "33S", "quadrupole_coupling_size_MHz": 14.6, "highest_NQR_line_MHz": 7.62}, "S3": {"Vzz_1e21_V_per_m2": -7.19, "asymmetry": 0.96, "isotope": "33S", "quadrupole_coupling_size_MHz": 12.1, "highest_NQR_line_MHz": 6.89}}}, "structure": {"cell": {"a": 6.777, "c": 18.056}, "sites": [["In", "6a", 0.003, 0.3323, 0], ["Ga", "6a", 0.0152, 0.3319, 0.6387], ["S", "6a", 0.0021, 0.7074, 0.011], ["S", "6a", 0.0295, 0.6596, 0.3523], ["S", "6a", 0.0399, 0.366, 0.1489]], "relaxed_in": "r²SCAN", "starting_structure": "a calculated one from the Materials Cloud three-dimensional crystals database, as copied in the data set Massive Atomic Diversity"}, "ground_state": {"method": "r²SCAN", "program": "dft", "energy_above_hull_meV_per_atom": 0, "magnetic_order": "none"}, "notes_on_the_results": {"notes": ["By Löwdin's projections, Ga's p orbital along the axis of Vzz holds 0.57 electrons, and the two across it 0.55 each on average. These counts move charge from anions to cations, so they compare only between sites with like neighbours, and to about 0.03 electron. In our tests an imbalance of under 0.2 electron followed the gradient poorly.", "Where the asymmetry is near 1, Vzz's sign and axis say little."]}, "run_times": {"this_property": ["r²SCAN single point with electric field gradients (30 atoms, 72 k-points): 20 s on 16 vCPUs (AMD EPYC).", "r²SCAN single point (30 atoms, 72 k-points): 26 s on 16 vCPUs (AMD EPYC).", "Together these used 12 vCPU-minutes."]}}